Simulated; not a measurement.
{"formula": "Ca2NiTeO6", "space_group": "P2_1/c", "property": "electric field gradients and quadrupole couplings", "method": {"name": "r²SCAN+U (U = 2.4 eV on Ni)", "program": "our DFT code", "known_error": "In our tests on 74 crystals, none a known magnet or with a U, 83 quadrupole couplings lay typically 10% from the measured ones, but small ones can be far off, and in four salts with nearly degenerate d orbitals Fe's Mössbauer splittings were mostly 1.6 to 3 times too large."}, "notes": ["The gradients are for atoms at rest. Vzz is the tensor's principal value of largest size. A coupling is the size of eQVzz/h, for the isotope's tabulated quadrupole moment Q (Stone, IAEA, INDC(NDS)-0833, 2021). A site's number counts its element's sites in the structure's order.", "Spin–orbit coupling is left out, which can move the gradients at and beside Te. In our tests it moved some heavy elements' by next to nothing, and Bi's in Bi₂Se₃ by over half.", "The gradient at Ni is less sure than the known error says. In our repeats of gradients over 0.3 × 10²¹ V/m² that passed our other checks, our DFT code's and VASP's sizes differed by over a quarter at 17 of 48 sites of Ni and 12 of 44 of Ir, against 4% of all others.", "The gradients are those of the magnetic state, whose order, uneven filling of the orbitals or slight distortion can give a site a gradient or an asymmetry that the structure's symmetry forbids. Where it makes a site's atoms differ, the largest is given. An NQR line leaves out the hyperfine field of that order, which would split it.", "The remaining notes are on the crystal's structure and ground state.", "In our tests on oxides of divalent Mn or Ni, the gap in r²SCAN with a U was mostly too narrow, by up to 1.8 eV.", "r²SCAN+U can choose the wrong magnetic order, or give one to a crystal that really has none."], "values": {"sites": {"Ca": {"Vzz_1e21_V_per_m2": -2.41, "asymmetry": 0.23, "isotope": "43Ca", "quadrupole_coupling_size_MHz": 2.38, "highest_NQR_line_MHz": 0.507}, "Ni": {"Vzz_1e21_V_per_m2": -0.78, "asymmetry": 0.45, "isotope": "61Ni", "quadrupole_coupling_size_MHz": 3.05, "highest_NQR_line_MHz": 1.57}, "Te": {"Vzz_1e21_V_per_m2": -1.16, "asymmetry": 0.54}, "O1": {"Vzz_1e21_V_per_m2": 11.8, "asymmetry": 0.04, "Vzz_axis": "towards a neighbouring Te", "isotope": "17O", "quadrupole_coupling_size_MHz": 7.28, "highest_NQR_line_MHz": 2.18}, "O2": {"Vzz_1e21_V_per_m2": 11.8, "asymmetry": 0.03, "Vzz_axis": "towards a neighbouring Te", "isotope": "17O", "quadrupole_coupling_size_MHz": 7.33, "highest_NQR_line_MHz": 2.2}, "O3": {"Vzz_1e21_V_per_m2": 11.8, "asymmetry": 0.12, "Vzz_axis": "towards a neighbouring Te", "isotope": "17O", "quadrupole_coupling_size_MHz": 7.29, "highest_NQR_line_MHz": 2.18}}}, "structure": {"cell": {"a": 5.419, "b": 5.567, "c": 9.386, "beta": 124.83}, "sites": [["Ca", "4e", 0.2349, 0.0532, 0.7483], ["Ni", "2a", 0, 0, 0], ["Te", "2d", 0.5, 0, 0.5], ["O", "4e", 0.1667, 0.1936, 0.4546], ["O", "4e", 0.2595, 0.7154, 0.4491], ["O", "4e", 0.353, 0.0306, 0.2595]], "relaxed_in": "r²SCAN+U (U = 2.4 eV on Ni)", "starting_structure": "a calculated one from the Alexandria database"}, "ground_state": {"method": "r²SCAN+U", "program": "our DFT code", "energy_above_hull_meV_per_atom": 0, "magnetic_order": "antiferromagnetic"}, "notes_on_the_results": {"notes": ["By Löwdin's projections, O1's p orbital along the axis of Vzz holds 1.52 electrons, and the two across it 1.80 each on average; O2's p orbital along the axis of Vzz holds 1.51 electrons, and the two across it 1.80 each on average; O3's p orbital along the axis of Vzz holds 1.52 electrons, and the two across it 1.80 each on average. These counts move charge from anions to cations, so they compare only between sites with like neighbours, and to about 0.03 electron. In our tests such counts followed large changes of a gradient, but not always those of about 10%."]}, "run_times": {"this_property": ["Our DFT code, r²SCAN+U single point with electric field gradients (40 atoms, 96 k-points, spin-polarised): 2.4 min on 16 vCPUs (AMD EPYC).", "Our DFT code, r²SCAN+U single point (40 atoms, 96 k-points, spin-polarised): 2.9 min on 16 vCPUs (AMD EPYC).", "Together these used 84 vCPU-minutes."]}}